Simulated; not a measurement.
{"formula": "K8Bi2Se", "space_group": "Immm", "property": "electric field gradients and quadrupole couplings", "method": {"name": "r²SCAN+rVV10", "program": "dft", "known_error": "In our tests on 74 crystals, 83 quadrupole couplings of various elements lay typically 10% from the measured ones, and within 25% four times in five, though small ones can be far off."}, "notes": ["The gradients are for atoms at rest. Vzz is the tensor's principal value of largest size. A coupling is the size of eQVzz/h, for the isotope's tabulated quadrupole moment Q (Stone, IAEA, INDC(NDS)-0833, 2021, and for Bi arXiv:2503.19488). A site's number counts its element's sites in the structure's order. The gradients are calculated with harder PAW data than usual, which can change the gradients at elements other than Bi by about a tenth.", "Spin–orbit coupling is left out, which can move the gradients at and beside Bi. In our tests it moved some heavy elements' by next to nothing, and Bi's in Bi₂Se₃ by over half.", "The remaining notes are on the crystal's structure and ground state.", "The ground state's two gaps alone don't show whether spin–orbit coupling has inverted the bands.", "Without spin–orbit coupling, the gap in r²SCAN+rVV10 of a compound of Pb, Bi or Po can be far wider than the real one, as it is in PbTe and Bi₂Te₃.", "With spin–orbit coupling a gap in r²SCAN+rVV10 is usually too narrow, unless the bands are inverted, so it needn't be nearer the real one than the gap without."], "structure": {"cell": {"a": 5.989, "b": 7.945, "c": 18.124}, "sites": [["K", "4g", 0, 0.2562, 0], ["K", "4i", 0, 0, 0.2], ["K", "8l", 0, 0.2464, 0.3592], ["Bi", "4j", 0.5, 0, 0.3242], ["Se", "2b", 0, 0.5, 0.5]], "relaxed_in": "r²SCAN+rVV10", "starting_structure": "a calculated one from the Alexandria database"}, "values": {"sites": {"K1": {"Vzz_1e21_V_per_m2": -1.13, "asymmetry": 0.18, "isotope": "39K", "quadrupole_coupling_size_MHz": 1.64, "highest_NQR_line_MHz": 0.825}, "K2": {"Vzz_1e21_V_per_m2": 1.9, "asymmetry": 0.35, "isotope": "39K", "quadrupole_coupling_size_MHz": 2.77, "highest_NQR_line_MHz": 1.42}, "K3": {"Vzz_1e21_V_per_m2": 1.1, "asymmetry": 0.28, "isotope": "39K", "quadrupole_coupling_size_MHz": 1.61, "highest_NQR_line_MHz": 0.815}, "Bi": {"Vzz_1e21_V_per_m2": -14.9, "asymmetry": 0.18, "Vzz_axis": "along a", "isotope": "209Bi", "quadrupole_coupling_size_MHz": 152, "highest_NQR_line_MHz": 25.2}, "Se": {"Vzz_1e21_V_per_m2": 7.24, "asymmetry": 0.17}}}, "ground_state": {"method": "r²SCAN+rVV10", "program": "dft", "energy_above_hull_meV_per_atom": 21, "magnetic_order": "none"}, "notes_on_the_results": {"notes": ["By Löwdin's projections, Bi's p orbital along the axis of Vzz holds 1.62 electrons, and the two across it 1.58 each on average. These counts move charge from anions to cations, so they compare only between sites with like neighbours, and to about 0.03 electron. In our tests an imbalance of under 0.2 electron followed the gradient poorly."]}, "run_times": {"this_property": ["r²SCAN+rVV10 single point with electric field gradients (11 atoms, 96 k-points, 800 eV cutoff): 92 s on 4 vCPUs (Intel Xeon).", "r²SCAN+rVV10 single point (11 atoms, 96 k-points): 39 s on 4 vCPUs (Intel Xeon).", "Together these used 8.7 vCPU-minutes."]}}